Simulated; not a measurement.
{"formula": "Fr3CrH6", "space_group": "Fm-3m", "property": "electric field gradients and quadrupole couplings", "method": {"name": "r²SCAN", "program": "dft", "known_error": "In our tests on 74 crystals, none a known magnet or with a U, 83 quadrupole couplings lay typically 10% from the measured ones, but small ones can be far off, and in four salts with nearly degenerate d orbitals Fe's Mössbauer splittings were mostly 1.6 to 3 times too large."}, "notes": ["The gradients are for atoms at rest. Vzz is the tensor's principal value of largest size. A coupling is the size of eQVzz/h, for the isotope's tabulated quadrupole moment Q (Stone, IAEA, INDC(NDS)-0833, 2021). A site's number counts its element's sites in the structure's order.", "We haven't compared a gradient at Fr1 and Fr2 with measurement, so the known error doesn't cover it.", "The gradients are those of the magnetic state, whose order, uneven filling of the orbitals or slight distortion can give a site a gradient or an asymmetry that the structure's symmetry forbids. Where it makes a site's atoms differ, the largest is given. An NQR line leaves out the hyperfine field of that order, which would split it.", "Our tests had no ²H.", "The values leave out spin–orbit coupling.", "The remaining notes are on the crystal's structure and ground state.", "Nearly all the compounds of Fr from which the hull is built are copies of like elements' compounds, so a missing competing phase is likelier than usual.", "r²SCAN can choose the wrong magnetic order, or give one to a crystal that really has none."], "caution": "The crystal's structure or ground state is in some doubt; see the notes after the results.", "structure": {"cell": {"a": 9.416}, "sites": [["Fr", "4a", 0, 0, 0], ["Fr", "8c", 0.25, 0.25, 0.25], ["Cr", "4b", 0.5, 0.5, 0.5], ["H", "24e", 0.3136, 0, 0]], "relaxed_in": "r²SCAN", "starting_structure": "a guess, made by putting other elements into another crystal's structure, with its cell estimated from like compounds, by learned potentials and a fit to DFT's volumes"}, "values": {"sites": {"Fr1": {"Vzz_1e21_V_per_m2": 0.011, "asymmetry": 0.0}, "Fr2": {"Vzz_1e21_V_per_m2": 0.019, "asymmetry": 0.0}, "Cr": {"Vzz_1e21_V_per_m2": 0.0}, "H": {"Vzz_1e21_V_per_m2": 0.71, "asymmetry": 0.0, "Vzz_axis": "along ⟨100⟩ (towards a neighbouring Cr)", "isotope": "2H", "quadrupole_coupling_size_MHz": 0.049, "highest_NQR_line_MHz": 0.037}}}, "ground_state": {"method": "r²SCAN", "program": "dft", "energy_above_hull_meV_per_atom": 0, "magnetic_order": "antiferromagnetic"}, "notes_on_the_results": {"notes": ["Among the atoms of H, Vzz lies along 3 different directions.", "The remaining notes are on the crystal's structure and ground state.", "Without a U, the gap in r²SCAN of a compound with moments on an open d shell can be several times too narrow."]}, "run_times": {"this_property": ["r²SCAN single point with electric field gradients (20 atoms, 108 k-points, spin-polarised): 25 s on 16 vCPUs (Intel Xeon)."]}}